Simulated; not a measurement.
{"film": "amorphous In–Ga–Zn oxide (In:Ga:Zn = 2:1:3)", "defect": "an oxygen vacancy", "series": "Oxygen vacancies in amorphous In–Ga–Zn oxide (In:Ga:Zn = 2:1:3), from site to site", "method": "Plane-wave PAW DFT in our DFT code, at the one k-point (¼, ¼, ¼) and at the film's own fixed lattice. r²SCAN found the structures, with the middle of a smooth cutoff at 330 eV in the searches and then at 540 eV. HSE06, DD-PBE0 and HISS are single points at those structures, at 510 eV. DD-PBE0 has 1/ε∞ = 0.26 of exact exchange, by the film's calculated ε∞, and HISS is a double range-separated hybrid. An even number of electrons was relaxed without spin, and then tested for a lower magnetic state in r²SCAN, but in the hybrids only at saddles with a narrow gap. \"HSE06, relaxed\" is no single point, but has each structure converged again in HSE06. At each charge DFT relaxed starting structures about the site, and for a full shell that stayed there a learned potential proposed more. The lowest form at the site was taken, which needn't be the lowest in the cell. Where hops were searched, it then settled, step by step, into any lower minimum that it reaches with its electrons kept, either over less than 0.2 eV or, if that minimum is no hop away, by a way no higher than its lowest hop. Values are for the settled form unless they say otherwise. A vacancy lies at that O site of the perfect film which is left over when all O are matched to those by the least movement, so it can move while trapped electrons stay on some of the same metals. An ionised one often settles at another site, and its main level then includes that move. Annealing, which wasn't done, would let an ionised one find lower sites and the glass close up further about it, and so raise its levels. A formation energy has the Fermi level at the conduction edge, counts O from ½O₂ and H from ½H₂ at rest, and has Kumagai and Oba's correction for a charge's images. A level (q/q′) is the Fermi level at which those charges tie. Levels are counted from the same method's conduction edge in the perfect cell, with its atoms at rest, so a negative one is in the gap and a positive one in the band. That edge is at Γ, from a 2×2×2 mesh. Electrons that spread over more than a quarter of the atoms are the band's, and give no value. Atoms' shares and charges, lengths and harmonic wavenumbers are r²SCAN's. A free energy adds the ideal gas and three modes for each atom that comes or goes, and no other change in the film's vibrations or edges. To see whether the glass itself had relaxed, each full shell's form was undone, with any missing O put back in the best of up to 25 holes. A form one hop away wasn't, and may include such a gain. It's the end of one of the lowest few hops, and others may end lower. In, Ga and Zn count as bonded to O within 2.65, 2.35 and 2.5 Å, and to H within 2.45, 2.2 and 2.25. A bond to O is broken or made if it passes that by 0.15 Å on both sides. Coordinates are in Å from the O, the vacant site, the H or the middle of two H.", "film's_making": "The film is modelled by 7 cubic, periodic and stoichiometric cells of 162 atoms, with no surface and no hydrogen of their own. A learned potential cooled each from a melt, at 10 K/ps from 1,900 to 700 K, at no pressure. 3 more of this film's cells were dropped for beginning to crystallise. r²SCAN relaxed the cells to zero pressure, though a cube keeps a shear stress of about 1 GPa, and aged them: it put a vacancy (neutral, and +2) or a proton at each O, or a hydride beside each metal atom, relaxed, undid that and relaxed again, and kept any form that was over 0.04 eV lower with no O–O or metal–metal bond. A wider search can still find lower ones. A sputtered or ALD film isn't made so, and its structure may differ.", "known_errors": "At 34 sites r²SCAN's search was repeated with twice the effort and another seed. Of their 60 forms, 49 kept their energy within 0.05 eV. Seven came out lower, by up to 0.4 eV (about 30% of r²SCAN's gap), and four higher, by up to 0.75. Forms in five compositions were relaxed again in cells eight times as large, in r²SCAN at the lower cutoff and with no new search. Some bare vacancies then gave their electrons to the band, and fell by 0.4 to 1.5 eV (30% of r²SCAN's gap or more), so the small cell can hold forms that a film wouldn't. They were all three neutral ones whose filled level lay within 0.3 eV of the conduction edge, three of 13 from there to 0.7, and seven of nine at +1 within 0.6, but none of 13 deeper forms. With electrons kept at the defect, 39 levels moved by 0.05 eV (root mean square; 4% of that gap), and 81 formation energies by 0.06, but 20 others, in which more than five atoms move over 0.5 Å, by 0.18 (15%). At the same structures, 16 r²SCAN levels differed in VASP by 0.04 eV, and 40 formation energies by 0.07 (root mean squares; 3 and 5% of the gap). From each method's conduction edge, 29 levels lay on average 0.57 eV higher in r²SCAN than in the RPA with G₀W₀'s edge, and 0.40 higher in HSE06 (19 and 14% of G₀W₀'s gap). DD-PBE0's and HISS's differed from the RPA's by 2 and 5% of it (root mean squares), though their gaps are 17% wider. Where the ionised vacancy barely stays at its site, how far it settles depends on the search. ", "lab_check": "We found no measured thermodynamic level or formation energy of this defect in an amorphous film, so those and their trends with composition are unchecked. In crystalline ZnO, each method makes the vacancy deep, with no stable +1 charge, as is observed. Its filled level's depth there was 32% (1.0 eV) less than its absorption peak's energy in HSE06, which misses our bar of 0.8 eV, and 9 to 11% less in DD-PBE0 and HISS. With no bar set, 53 neutral vacancies' filled levels in amorphous InGaZnO₄ were compared with the mean optical depths of states in two sorts of transistor, which were put down to vacancies only by comparison with DFT. On average HSE06's were 17 and 31% too shallow, DD-PBE0's 36 and 13% too deep, and HISS's within 15%. HSE06's gap of amorphous InGaZnO₄ is 21% under measured ones, and DD-PBE0's and HISS's are 8 to 9% over.", "cell": {"atoms": "In24 Ga12 Zn36 O90", "side_Å": 12.63, "film's_density_g/cm³": 6.06}, "site": "cell 4, site 84 (InGaZn2), an O that was chosen at random, apart from its cell's others", "that_O_in_the_perfect_film": {"its_metals_(and_how_many_O_each_has)": "Zn at 1.94 Å (5 O), Zn at 1.95 Å (5 O), Ga at 1.99 Å (5 O), In at 2.17 Å (6 O)", "Bader_charge_e": -1.3, "electron's_potential_energy_over_the_mean_at_O_eV": 0.26, "atoms_within_3.5_Å_xyz": "O 0.00 0.00 0.00; Zn 1.66 0.55 -0.83; Zn -0.10 0.37 1.91; Ga -1.24 1.08 -1.11; In -0.52 -1.89 -0.95; O -2.13 -0.56 -1.36; O 0.28 2.16 -1.43; O 0.86 -1.26 -2.42; O 0.05 2.42 1.70; O -2.20 0.38 1.95; O -0.19 -1.68 2.52; O 2.61 1.89 0.27; O 3.08 -1.13 -0.16; Zn -2.44 -1.59 1.66; O -1.68 -2.88 0.51; O -2.75 1.94 -0.25; Zn 1.09 3.22 0.25"}, "cell's_gap_eV": {"r²SCAN": 1.13, "HSE06": 2.23, "DD-PBE0": 3.02, "HISS": 3.15, "HSE06, relaxed": 2.29}, "calculated_static_permittivity_in_the_correction": 14.4, "charges": [{"charge": "+2", "starting_structures": "30", "film's_change": {"furthest_move": "O by 0.87 Å", "move_over_0.5_Å": "3 O and 1 Zn", "bonds_broken": "2 In–O and 3 Zn–O", "bonds_made": "2 Zn–O"}, "atoms_within_3.5_Å_xyz": "Zn 1.56 0.64 -1.31; Zn -0.18 0.41 2.18; O -1.83 -0.41 -1.27; In -0.57 -2.07 -1.06; Ga -1.48 1.38 -1.30; O 0.95 -1.07 -2.12; O 0.20 2.07 -1.49; O 0.02 2.31 1.64; O -2.19 0.37 1.91; O -0.20 -1.63 2.47; O 2.44 1.70 0.09; Zn -2.42 -1.60 1.68; O -1.68 -2.90 0.50; Zn 1.10 3.20 0.26; O 1.62 0.21 3.08", "formation_energy_eV": {"r²SCAN": 2.73, "HSE06": 2.87, "DD-PBE0": 3.58, "HISS": 3.94, "HSE06, relaxed": 2.95}, "of_which_the_images'_correction_in_r²SCAN_eV": 0.46, "a_lower_form_one_hop_away": {"hop": "the vacancy moves", "barrier_in_r²SCAN_eV": 0.28, "formation_energy_eV": {"r²SCAN": 2.4, "HSE06": 2.49, "DD-PBE0": 3.2, "HISS": 3.56, "HSE06, relaxed": 2.58}}}, {"charge": "+1", "starting_structures": "4, of which 4 gave electrons to the conduction band", "no_form": "r²SCAN found none here, and the hybrids weren't tried."}, {"charge": "0", "starting_structures": "35, of which 10 gave electrons to the conduction band", "trapped_electrons": {"of_the_highest_filled_level": "Zn with 2 O has 19% (and gains 0.65 e), Zn with 3 O has 14% (and gains 0.39 e), In with 5 O has 6% (and gains 0.21 e)", "closest_of_those_metals": "Zn–Zn at 2.43 Å, against 3.26 in the perfect film"}, "film's_change": {"furthest_move": "Zn by 0.89 Å", "move_over_0.5_Å": "1 Zn", "bonds_broken": "2 Zn–O"}, "atoms_within_3.5_Å_xyz": "Zn 1.57 0.11 -0.05; Zn -0.22 0.25 1.60; In -0.40 -1.80 -0.87; Ga -1.38 1.35 -1.29; O -1.96 -0.39 -1.25; O 0.26 2.12 -1.43; O 0.00 2.32 1.65; O 0.89 -1.23 -2.42; O -2.22 0.37 1.85; O -0.19 -1.64 2.52; O 2.56 1.75 0.29; O -1.67 -2.84 0.47; O 3.11 -1.19 -0.12; Zn 1.09 3.14 0.23; Zn -2.53 -1.61 1.63", "trapped_electrons'_Kohn–Sham_level_eV": {"r²SCAN": -0.35, "HSE06": -0.89, "DD-PBE0": -1.61, "HISS": -1.37, "HSE06, relaxed": -1.0}, "formation_energy_eV": {"r²SCAN": 3.78, "HSE06": 3.6, "DD-PBE0": 3.63, "HISS": 3.99, "HSE06, relaxed": 3.59}}], "level_(+2/0)_from_the_conduction_edge_eV": {"r²SCAN": 0.53, "HSE06": 0.36, "DD-PBE0": 0.03, "HISS": 0.03, "HSE06, relaxed": 0.32}, "that_level_with_the_lower_forms_one_hop_away_eV": {"r²SCAN": 0.69, "HSE06": 0.55, "DD-PBE0": 0.21, "HISS": 0.22, "HSE06, relaxed": 0.5}, "stable_charge_at_the_conduction_edge,_before_any_hop": {"r²SCAN": "+2", "HSE06": "+2", "DD-PBE0": "+2", "HISS": "+2", "HSE06, relaxed": "+2"}, "those_methods_agree_on_it": true, "notes": ["At charge +2, it settled further once its search was pooled with another in this cell.", "At charge 0, r²SCAN's search found a way under 0.2 eV high on which it gives electrons to the conduction band."], "note_on_the_runs": "A run of rough relaxations has up to four, with the time of all and the steps of the longest.", "run_times": ["rough r²SCAN relaxations of a search, in our DFT code, 37 runs (161 to 162 atoms): 81 to 2,459 s each on 4 vCPUs (AMD EPYC, AMD EPYC 9755, Intel Xeon).", "relaxations with a learned potential, and not DFT, 2 runs (161 atoms): 6 to 7 s each on one shared H100.", "r²SCAN relaxation and single point, in our DFT code, 3 runs (161 to 162 atoms): 188 to 315 s each on 8 vCPUs (AMD EPYC, AMD EPYC 9755, Intel Xeon).", "single points in HSE06, DD-PBE0, HISS, with the search for lower states, in our DFT code, 2 runs (161 atoms): 36 to 39 s each on one H100.", "HSE06 relaxation and single point, in our DFT code, 2 runs (161 atoms): 20 to 25 s each on one H100.", "the molecule O₂ in each method, in our DFT code (2 atoms): 46 s on one H200.", "r²SCAN force constants by finite differences, in our DFT code (162 atoms): 367 s on 8 vCPUs (Intel Xeon).", "rough r²SCAN relaxations of a search, in our DFT code (162 atoms): 7 s on one H200.", "r²SCAN relaxation and single point, in our DFT code (162 atoms): 18 s on one H200.", "single points in HSE06, DD-PBE0, HISS, with the search for lower states, in our DFT code (162 atoms): 35 s on one H200.", "HSE06 relaxation and single point, in our DFT code (162 atoms): 26 s on one H200.", "single points in r²SCAN, HSE06, DD-PBE0, HISS, with the search for lower states, in our DFT code (162 atoms): 97 s on one H200.", "single points in HSE06, with the search for lower states, in our DFT code (162 atoms): 31 s on one H200."]}